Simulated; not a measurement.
{"formula": "KSnPS4", "space_group": "P2_1/c", "property": "point defect", "of": {"defect": "S vacancy", "site": ["S", "4e", 0.127, 0.0833, 0.9276]}, "method": {"name": "DD-RSH-CAM supercell at one k-point, with the atoms held where r²SCAN left them after a search in PBEsol, and corrected for its size", "program": "VASP 6.6.1, with our DFT code for the band gap and the permittivities, and pydefect 0.10.1 for the correction", "known_error": "Seven anion vacancies' levels were 0.2 eV from measured ones on average."}, "notes": ["The remaining notes are on the crystal's structure and ground state.", "The gap in r²SCAN is typically 20 to 30% too narrow, by our tests."], "caution": "Some of these results are doubtful; see the notes after them.", "structure": {"cell": {"a": 6.928, "b": 12.227, "c": 11.417, "beta": 128.96}, "sites": [["K", "4e", 0.1074, 0.1049, 0.3716], ["Sn", "4e", 0.299, 0.6285, 0.6148], ["P", "4e", 0.3437, 0.1621, 0.1336], ["S", "4e", 0.1293, 0.2354, 0.6458], ["S", "4e", 0.127, 0.0833, 0.9276], ["S", "4e", 0.3886, 0.75, 0.8494], ["S", "4e", 0.4911, 0.5466, 0.1963]], "relaxed_in": "r²SCAN", "starting_structure": "a measured one from the Crystallography Open Database"}, "values": {"host_band_gap_eV": 3.11, "stable_charges": [2, 0], "further_charges_may_be_stable": true, "transition_levels": [{"charges": "+2/0", "above_valence_band_eV": 0.94, "below_conduction_band_eV": 2.17}]}, "ground_state": {"method": "r²SCAN", "program": "our DFT code", "energy_above_hull_meV_per_atom": 0, "magnetic_order": "none"}, "notes_on_the_results": {"notes": ["Charges from +2 to 0 were calculated, in a supercell of 56 atoms whose images lie 11.1 Å apart. There, at one mean-value k-point, away from Γ, VASP relaxed seven defect structures with PBEsol, and then, with r²SCAN, the best at each charge that the defect held. A relaxation stops, often at its first step in the second functional, once it is predicted to gain under 4 meV more in the first or 8 meV in the second, and that gain is counted. One that runs out of steps may have up to 50 meV left. The size correction (after Kumagai and Oba) uses a static permittivity of 7 to 31 by axis. Of three sites it is on the one that is lowest at a charge of +2, by 0.12 and 0.22 eV in PBEsol. Its other charges were started only there, and on another site its levels may differ. Of the four sites that S has, only three were calculated.", "VASP then ran DD-RSH-CAM on three of the defect's structures and on the perfect cell, with the atoms held. Those are the states that were stable in r²SCAN or might become so, and the hybrid hasn't tested any other charge. The valence-band top is the perfect cell's highest level, moved by r²SCAN's step from its k-point to the true top, and the gap of 3.1 eV is DD-RSH-CAM's by our DFT code. These values leave out spin–orbit coupling, which narrows the ground state's gap by 0.02 eV. DD-RSH-CAM's share of exact exchange falls from 100% at short range to 20% at long range, which is the inverse of the crystal's electronic permittivity, and is half way between at 0.4 Å.", "As the Fermi level rises through the gap, the defect's charge seems to go from +2 to 0. (+2/0) lies 0.94 eV above the valence-band top and 2.17 eV below the conduction-band bottom. It takes more than one electron at once (negative U), and there the charge +1 lies 0.10 eV higher. No negative state was found to be stable in the gap.", "Counting from the valence-band top, the study from r²SCAN's energies, in HSE06's gap of 2.6 eV, has (+2/0) at 0.61 eV. That puts (+2/0) 1.95 eV below HSE06's conduction-band bottom.", "At a charge of +2, its nearest P (at first 2.07 Å away) moves about 0.55 Å outwards. At a charge of 0, its nearest P (at first 2.07 Å away) moves about 0.35 Å inwards.", "No run was made at a negative charge, since the search stops where PBEsol shows no level of the defect's own for more electrons, so such a state isn't ruled out.", "The study in r²SCAN has these doubts, which the hybrid hasn't tested. A separate search, for the crystal's doping limits, found this defect lower, with a formation energy at the valence-band top of 2.66 eV at a charge of −1 and 4.09 eV at −2, though perhaps on another site. So a stable charge or a level may be missing or wrong here.", "The remaining notes are on the crystal's structure and ground state.", "Its volume ends 8% larger than in the measured structure from which it began, which is beyond the usual error."]}, "run_times": {"this_property": ["Our DFT code, r²SCAN DFPT permittivity and Born charges with their ground state (28 atoms, 24 k-points, further k-points of its own for the field's response): 5 s on one H100 GPU.", "Our DFT code, RPA@r²SCAN dielectric matrix at one q-point with its ground state (28 atoms, 2 k-points, 3,137 empty bands, 100 eV screening cutoff): 11 min on 16 vCPUs (Intel Xeon).", "Our DFT code, DD-RSH-CAM single point (28 atoms, 12 k-points): 2.9 min on 32 vCPUs (Intel Xeon).", "Our DFT code, DD-RSH-CAM's screened stand-in single point with band energies (28 atoms, 12 k-points, bands at 1 k-point): 2.9 min on 32 vCPUs (Intel Xeon).", "Our DFT code, r²SCAN single point (28 atoms, 12 k-points): 18 s on 4 vCPUs (Intel Xeon 6975P-C).", "Our DFT code, HSE06 single point with band energies (28 atoms, 12 k-points, bands at 1 k-point): 3.4 min on 32 vCPUs (Intel Xeon).", "Our DFT code, r²SCAN single point with band energies (28 atoms, 45 k-points, bands at 4 k-points): 25 s on 4 vCPUs (AMD EPYC 9R45).", "Our DFT code, r²SCAN DFPT Γ-point phonons, permittivity and Born charges with their ground state (28 atoms, 24 k-points, further k-points of its own for the field's response): 8 s on one H100 GPU.", "Our DFT code, r²SCAN DFPT Γ-point phonons with their ground state (28 atoms, 84 k-points): 4.1 min on 16 vCPUs (AMD EPYC).", "pydefect, finite-size charge corrections, 10 runs: 2 to 3 s each on 4 vCPUs, summing to 24 s.", "Its runs, timed or not, include those on the perfect crystal, and the semilocal search for the defect's structures."]}}